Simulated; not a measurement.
{"formula": "BiMg2RhO6", "space_group": "R3", "property": "band gap", "method": {"name": "HSE06, without phonons or spin–orbit coupling, but for the values that name the coupling", "program": "dft"}, "notes": ["HSE06's band edges were sought on its k-mesh, at points where the ground state's bands lie at or near their edges, and where its own levels pointed to a narrower gap. So a place that symmetry doesn't fix is usually taken from those bands, and is only rough.", "The change that spin–orbit coupling makes to the gap is from HSE06 made self-consistent with it.", "Coordinates of k are in the reciprocal axes of the conventional cell."], "values": {"band_gap_eV": 1.04, "gap_type": "indirect", "valence_top_at": "zone-boundary point k = (0, 0.5, 1)", "conduction_bottom_at": "Γ", "least_direct_gap_eV": 1.24, "least_direct_gap_at": "near k = (0, 0, 0.1)", "band_gap_with_spin_orbit_eV": 1.03, "least_direct_gap_with_spin_orbit_eV": 1.19}, "structure": {"cell": {"a": 5.263, "c": 14.082}, "sites": [["Bi", "3a", 0, 0, 0], ["Mg", "3a", 0, 0, 0.207], ["Mg", "3a", 0, 0, 0.7147], ["Rh", "3a", 0, 0, 0.5099], ["O", "9b", 0.0085, 0.6958, 0.1076], ["O", "9b", 0.0519, 0.3679, 0.271]], "relaxed_in": "r²SCAN", "starting_structure": "a calculated one from the Alexandria database"}, "ground_state": {"method": "r²SCAN", "program": "dft", "energy_above_hull_meV_per_atom": 63, "band_gap_eV": 0.14, "band_gap_with_spin_orbit_eV": 0.14, "magnetic_order": "none"}, "notes_on_the_results": {"notes": ["The coupling changes the ground state's gap by at most a third, and on average narrows its direct gaps by under a third of the least one, so the bands are taken not to be inverted by it."], "on_the_method": {"known_error": "In our tests on 13 compounds of Ru, Rh or Os without moments, to which it gave under 2.3 eV, HSE06's gap was always wider than the measured one, by 0.35 eV on average."}}, "run_times": {"this_property": ["HSE06 single point with band energies (10 atoms, 5×5×5 k-mesh, bands at 5 k-points): 31 s on 16 vCPUs (AMD EPYC).", "HSE06+SOC single point with band energies (10 atoms, 5×5×5 k-mesh, bands at 3 k-points): 3.6 min on 16 vCPUs (AMD EPYC).", "Together these used 66 vCPU-minutes."]}}